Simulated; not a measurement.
{"formula": "EuAtBr", "space_group": "Pnma", "property": "relaxed structure and formation energy", "method": {"name": "r²SCAN+rVV10", "program": "our DFT code", "known_error": "On compounds with a large volume per atom in our tests, it missed measured formation enthalpies by 0.06 eV per atom and volumes by 1.7% on average."}, "notes": ["DFT took every step of the relaxation. No distortion of lower symmetry was looked for, except any that an order of spins or orbitals brings, so the crystal may be unstable against one.", "The values with spin–orbit coupling rest on a further run, with no atom moved and the spins started along c. All the others leave it out. In our tests on six compounds, our DFT code and VASP differed by 0.01 eV per atom on average in the coupling's effect on the formation energy.", "The hull is built from a list of measured and predicted phases of these elements, in the same method. Most of those were relaxed by a learned potential and then loosely by DFT, which in a few left the potential's cell as it was.", "Rough estimates, from structures that learned potentials relaxed, put some other structures of this formula higher, and DFT didn't calculate them.", "Nearly all the compounds of At from which the hull is built are copies of like elements' compounds, so a missing competing phase is likelier than usual.", "r²SCAN can make the volume of a compound of divalent Eu 5% too small. Spin–orbit coupling, left out unless a result names it, is strong in At. In our r²SCAN tests it raised four astatides' formation energies by 0.2 eV per At atom, lowered KAtF₄'s by as much, and narrowed the astatides' gaps by up to 0.9 eV.", "Astatine has no stable isotope, so this crystal is radioactive.", "Its two gaps alone don't show whether spin–orbit coupling has inverted the bands.", "With spin–orbit coupling a gap in r²SCAN+rVV10 is usually too narrow, unless the bands are inverted, so it needn't be nearer the real one than the gap without.", "r²SCAN+rVV10 can choose the wrong magnetic order, or give one to a crystal that really has none."], "structure": {"cell": {"a": 8.484, "b": 4.818, "c": 9.801}, "sites": [["Eu", "4c", 0.22, 0.25, 0.1274], ["At", "4c", 0.4736, 0.25, 0.8331], ["Br", "4c", 0.3555, 0.25, 0.4357]], "relaxed_in": "r²SCAN+rVV10", "before_relaxation": {"source": "a guess, made by putting other elements into another crystal's structure, with its cell estimated from like compounds, by learned potentials and a fit to DFT's volumes", "space_group": "Pnma", "cell": {"a": 7.9, "b": 4.884, "c": 9.231}, "sites": [["Eu", "4c", 0.226, 0.25, 0.1281], ["At", "4c", 0.4742, 0.25, 0.832], ["Br", "4c", 0.356, 0.25, 0.4356]]}}, "values": {"formation_energy_eV_per_atom": -1.982, "energy_above_hull_meV_per_atom": 0, "band_gap_eV": 1.14, "gap_is_direct": true, "least_direct_gap_eV": 1.14, "density_g_per_cm3": 7.33, "volume_Å3_per_atom": 33.39, "magnetic_order": "ferromagnetic", "kind_of_order_is_decided_in_this_method": true, "net_moment_μB_per_formula_unit": 7.0, "formation_energy_with_spin_orbit_eV_per_atom": -1.899, "band_gap_with_spin_orbit_eV": 0.86, "dimensions_of_bonding": 3, "is_polar": false, "nearest_neighbours_Å": {"Eu–Br": 3.12, "Eu–At": 3.55}, "neighbours": {"Eu": "4 Br (2 at 3.12, 1 at 3.15 and 1 at 3.23 Å) and 5 At (2 at 3.55, 2 at 3.57 and 1 at 3.60 Å)", "At": "5 Eu (2 at 3.55, 2 at 3.57 and 1 at 3.60 Å)", "Br": "4 Eu (2 at 3.12, 1 at 3.15 and 1 at 3.23 Å)"}, "lowest_mixture_of_other_formulas": [{"formula": "EuAt2", "space_group": "P-3m1", "share_of_atoms": 0.5, "formation_energy_eV_per_atom": -1.584, "structure_is_by_analogy": true}, {"formula": "EuBr2", "space_group": "P4/n", "share_of_atoms": 0.5, "formation_energy_eV_per_atom": -2.329, "structure_is_from": "the Materials Project"}], "energy_above_that_mixture_meV_per_atom": -25}, "notes_on_the_results": {"notes": ["Through its 4 Br, Eu shares edges with 2 Eu, and corners with 8 Eu (Eu–Br–Eu 100 to 119°). That count leaves out At.", "The formation energy is relative to distorted bcc Eu (antiferromagnetic in r²SCAN+rVV10), solid At₂ (a calculated form, as the solid has never been made) and solid Br₂.", "The relaxed crystal is itself among the listed phases, one built by analogy with a form of EuIBr.", "The band gap is direct, at Γ. Both edges of the gap belong to the majority spin. The valence bands are as high at the zone-boundary point k = (0.5, 0, 0), to within 0.01 eV. r²SCAN puts europium's filled 4f states too high, so the real gap may be much wider than r²SCAN's. Here k is in the reciprocal axes of the conventional cell."]}, "run_times": {"relaxation_and_ground_state": ["Our DFT code, r²SCAN+rVV10 single point, 8 runs (12 atoms, spin-polarised): from 39 s (16 k-points, light settings) to 3.4 min (45 k-points) on 4 vCPUs (Intel Xeon), summing to 11 min.", "Our DFT code, r²SCAN+rVV10 single point, 17 runs (spin-polarised): from 30 s (24 atoms, 8 k-points, light settings) to 17 min (48 atoms, 28 k-points) on 16 vCPUs (Intel Xeon), summing to 33 min.", "Our DFT code, r²SCAN+rVV10 relaxation, 2 runs (12 atoms, spin-polarised): 68 s (54 k-points, 2 steps) and 8.2 min (48 k-points, 20 steps) on 16 vCPUs (Intel Xeon).", "Our DFT code, r²SCAN+rVV10 single point with band energies, 3 runs (12 atoms, spin-polarised): from 27 s (16 k-points, bands at 13 k-points) to 1.8 min (112 k-points, bands at 54 k-points) on 16 vCPUs (Intel Xeon), summing to 3.2 min.", "Our DFT code, r²SCAN+rVV10+SOC single point with band energies, 2 runs (12 atoms, 16 k-points): 2.3 min (bands at 13 k-points) and 20 min (with a search for the band edges over many further k-points) on 16 vCPUs.", "Together these used 19 vCPU-hours."]}}